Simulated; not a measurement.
{"formula": "CaMgSiO4", "space_group": "Pnma", "property": "the elastic constants, and the bulk, shear and Young's moduli", "method": {"name": "small strains, starting from the crystal as relaxed in LAK", "program": "VASP 6.6.1", "run_in": "LAK", "as_run": ["VASP strained the relaxed crystal, in LAK."], "in_general": "The cell is strained slightly along each independent direction, its atoms are relaxed, and the elastic constants are read from the stresses, in the ground state's own method and magnetic order. The moduli are Hill's means for a dense polycrystal at 0 K. They say how a perfect crystal gives at first, and nothing of when it yields or breaks. Our DFT code, VASP or ABINIT gives the forces and stresses, and our own scripts fit the constants to them. Outside our DFT code they also relax the atoms, and they correct VASP's stress for its cutoff."}, "notes": ["VASP strained the relaxed crystal, in LAK."], "values": {"bulk_modulus_in_GPa": 113, "shear_modulus_in_GPa": 61, "Young's_modulus_in_GPa": 155}, "structure": {"cell": {"a": 11.111, "b": 6.378, "c": 4.819}, "sites": [["Ca", "4c", 0.2233, 0.25, 0.4767], ["Mg", "4a", 0, 0, 0], ["Si", "4c", 0.4192, 0.25, 0.91], ["O", "4c", 0.0513, 0.25, 0.7491], ["O", "4c", 0.4233, 0.25, 0.2452], ["O", "8d", 0.1466, 0.5452, 0.2712]], "relaxed_in": "LAK", "starting_structure": "a measured one from the Crystallography Open Database"}, "notes_on_the_results": {"notes": ["Elastic constants in GPa (atoms relaxed under strains of about 1%, x along a and y in the plane of a and b): C₁₁ = 161, C₁₂ = 81.5, C₁₃ = 62.5, C₂₂ = 195, C₂₃ = 73.6, C₃₃ = 238, C₄₄ = 64.2, C₅₅ = 65.3, C₆₆ = 54.2.", "A polycrystal, by Hill's mean: bulk modulus 113 GPa, shear modulus 60.9 GPa, Young's modulus 155 GPa, Poisson's ratio 0.27."]}, "run_times": {"this_calculation": ["The learned potential PET-OMat, finite-difference Hessian to precondition DFT's relaxation, 7 runs (28 atoms): 9 to 11 s each on 4 vCPUs (Intel Xeon), summing to 69 s.", "VASP, LAK relaxation in a fixed cell for the elastic constants, 7 runs (28 atoms, 60 k-points): from 7.5 min (4 steps) to 17 min (3 steps) on 16 vCPUs (AMD EPYC), summing to 78 min.", "Together these used 21 vCPU-hours."]}}